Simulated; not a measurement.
{"material": "LaPd₃ on β-Ga₂O₃(100)", "family": "contacts to zinc oxide and gallium oxide", "design": {"semiconductor": "beta-Ga2O3", "face": "(100)", "contact": "LaPd3"}, "name": "LaPd₃ on β-Ga₂O₃(100)", "semiconductor": "beta-Ga2O3", "semiconductor_face": "(100)", "contact": "LaPd3", "contact_structure": "relaxed from COD 1523422", "contact_space_group": "Pm-3m", "spin": "none, so any magnetic order is left out", "terminating_element": null, "segregated_element": null, "method": "Periodic cells of alternating semiconductor and contact, each with two interfaces and its own orientation of the contact, which takes the strain. The learned potential PET-MAD chose each cell's endings and arrangement. The DFT code then relaxed all but the semiconductor's middle in r²SCAN (PAW, 480 eV). A barrier joins r²SCAN's Fermi level to the bulk's HSE06 band edges through the electrostatic potential in that middle. It and the interface energy are means of the cell's two interfaces. The interface energy is against the bulk semiconductor and the strained contact, whose strain energy is the learned potential's, at the chemical potentials given, which are in the middle of any range that is left free, and against the pure element for any added atoms. That with no reservoir has each cell at the potentials that favour it least, of those that the two crystals allow. A relaxation has settled once its forces are under 0.12 eV/Å and the next step promises under 0.03 eV, or once they are under 0.35 eV/Å and two steps have gained under 0.03 eV.", "check_against_measurements": {"summary": "This method failed its comparison with measurements on such contacts. Against published electron barriers of 28 contacts on ZnO and β-Ga₂O₃, it was 0.57 eV off (root mean square), and 0.28 eV too low on average. The difference between two contacts was 0.75 eV off, which is worse than the 0.25 eV of predicting none, as it makes barriers vary with the metal far more than measured ones do. Compounds and interface energies are unchecked. That comparison came before the search was made to favour stoichiometric faces, and a rerun of most of its cases was still worse than predicting none. The calculated gaps of ZnO and β-Ga₂O₃ are only 2.50 and 4.19 eV, against a measured 3.35 (as quoted in Allen's thesis, University of Canterbury, 2008) and 4.88 (as quoted by Mock et al., Physical Review B 96, 245205, 2017), so hole barriers are probably too low. So these values are this method's, and aren't known to be a real contact's.", "properties": {}}, "notes": ["every interface is clean and at 0 K; the search lets the outer 3 to 4 Å of each crystal mix, which for a reactive metal can take up most or all of the contact, as that may be only 11 Å thick", "the search is short and can miss the lowest arrangement, and the barriers have no image lowering or band bending", "the k-mesh is shifted to leave out the zone's centre, so states at a band's very edge aren't sampled; a negative barrier means that the Fermi level lies in the band, and its size is rough", "in choosing the cells, any more or less O than a stoichiometric face has was priced at whichever end of the semiconductor's range of chemical potentials favours it least"], "caution": "Some of these results are doubtful; see the notes after them.", "electron_barrier_eV": 0.17, "hole_barrier_eV": 4.02, "hse06_band_gap_eV": 4.19, "interface_energy_J_per_m2": -1.0, "interface_energy_with_no_reservoir_J_per_m2": 0.47, "values_are": "means over the cells", "cells_without_a_result": 0, "barrier_standard_error_eV": 0.27, "barrier_standard_error_is": "from the 0.27 eV by which such a contact's cells usually scatter", "chemical_potentials_against_the_elements_eV": {"Ga": -2.61, "O": -1.74, "La": -1.66, "Pd": -0.55}, "cells": [{"contact_face": "(100)", "contact_strains_percent": [2.3, -2.2], "area_angstrom2": 35.3, "formula": "Ga31La8O48Pd17", "electron_barrier_eV": 0.17, "hole_barrier_eV": 4.02, "interface_energy_J_per_m2": -1.0, "rough_electron_barriers_at_the_semiconductors_upper_and_lower_faces_from_the_field_in_its_middle_eV": [0.3, 0.03], "k_mesh": [6, 4, 1], "largest_force_eV_per_angstrom": 0.097, "relaxation_settled": true, "thickest_mixed_layer_angstrom": 2.5, "contact_atoms": 25, "contact_atoms_over_3.6_angstrom_from_the_semiconductors": 11, "structure_from_the_learned_potential": {"lattice_angstrom": [[0.0, 5.808, 0.0], [-6.077, 0.0, 0.0], [-1.534, 1.439, 38.353]], "species": ["Pd", "Pd", "Pd", "Pd", "La", "La", "O", "O", "O", "O", "Ga", "Ga", "Ga", "O", "O", "O", "O", "Ga", "Ga", "Ga", "Ga", "O", "O", "O", "O", "O", "O", "O", "O", "Ga", "Ga", "Ga", "Ga", "O", "O", "O", "O", "Ga", "Ga", "Ga", "Ga", "O", "O", "O", "O", "O", "O", "O", "O", "Ga", "Ga", "Ga", "Ga", "O", "O", "O", "O", "Ga", "Ga", "Ga", "Ga", "O", "O", "O", "O", "O", "O", "O", "O", "Ga", "Ga", "Ga", "Ga", "O", "O", "O", "O", "Ga", "Ga", "Ga", "O", "O", "O", "O", "La", "La", "Pd", "Ga", "Pd", "Pd", "Pd", "Pd", "La", "La", "Pd", "Pd", "Pd", "Pd", "Pd", "Pd", "La", "La", "Pd", "Pd"], "cartesian_positions_angstrom": [[-4.623, 1.506, -14.745], [-1.435, 1.503, -14.745], [-1.435, 4.343, -14.74], [-4.627, 4.343, -14.744], [-3.037, 0.022, -12.83], [-6.076, 2.928, -12.118], [-4.353, 1.485, -11.219], [-1.721, 1.484, -11.219], [-4.354, 4.373, -11.202], [-1.72, 4.37, -11.201], [-3.038, 2.927, -10.711], [-4.548, 0.031, -10.004], [-1.526, 0.028, -10.004], [0.002, 0.04, -9.053], [-3.037, 0.06, -8.986], [0.001, 2.888, -9.008], [-3.038, 2.903, -8.884], [-4.63, 2.921, -7.886], [-1.445, 2.92, -7.887], [0.0, 5.751, -7.025], [-3.038, 5.738, -7.022], [-4.564, 4.542, -7.029], [-1.51, 4.542, -7.029], [-4.564, 1.336, -6.905], [-1.511, 1.336, -6.904], [-3.038, 0.15, -5.066], [0.001, 0.152, -5.059], [-3.038, 2.77, -4.931], [0.0, 2.77, -4.931], [-1.519, 1.561, -4.864], [-4.557, 1.561, -4.864], [-3.038, 4.38, -4.054], [0.0, 4.38, -4.054], [-1.519, 4.423, -3.02], [-4.557, 4.423, -3.02], [-1.519, 1.426, -2.931], [-4.557, 1.426, -2.931], [0.0, 1.469, -1.897], [-3.038, 1.469, -1.897], [-1.519, 4.288, -1.087], [-4.557, 4.288, -1.087], [0.0, 3.079, -1.02], [-3.038, 3.079, -1.02], [0.0, 5.69, -0.913], [-3.038, 5.69, -0.913], [-1.519, 4.504, 0.913], [-4.557, 4.504, 0.913], [-1.519, 1.308, 1.02], [-4.557, 1.308, 1.02], [0.0, 0.099, 1.087], [-3.038, 0.099, 1.087], [-1.519, 2.918, 1.897], [-4.557, 2.918, 1.897], [0.0, 2.961, 2.931], [-3.038, 2.961, 2.931], [0.0, 5.772, 3.02], [-3.038, 5.772, 3.02], [-4.557, 0.006, 4.054], [-1.519, 0.006, 4.054], [0.0, 2.826, 4.864], [-3.038, 2.826, 4.864], [-4.557, 1.616, 4.931], [-1.519, 1.616, 4.931], [-4.557, 4.233, 5.054], [-1.519, 4.236, 5.064], [-6.068, 3.05, 6.899], [-3.048, 3.051, 6.9], [-6.068, 5.655, 7.022], [-3.049, 5.655, 7.023], [-1.521, 4.461, 7.021], [-4.559, 4.446, 7.022], [-6.002, 1.467, 7.885], [-3.11, 1.468, 7.886], [-1.518, 1.481, 8.876], [-4.556, 1.498, 9.009], [-1.52, 4.324, 8.979], [-4.559, 4.345, 9.039], [-3.035, 4.359, 9.998], [-0.006, 4.358, 10.0], [-1.519, 1.463, 10.707], [-2.83, 5.825, 11.18], [-0.207, 5.825, 11.184], [-2.831, 2.903, 11.198], [-0.207, 2.9, 11.2], [-4.556, 1.457, 12.073], [-1.522, 4.363, 12.844], [-4.559, 4.363, 13.298], [-1.522, 1.458, 14.376], [-5.921, 5.747, 15.189], [-5.92, 2.976, 15.186], [-3.199, 2.978, 15.186], [-3.198, 5.746, 15.189], [-1.524, 4.36, 17.296], [-4.562, 1.456, 17.366], [-1.522, 1.458, 17.259], [-4.561, 4.361, 17.424], [-0.019, 5.821, 19.431], [-3.028, 2.9, 19.431], [-3.027, 5.823, 19.433], [-0.017, 2.902, 19.432], [-1.526, 4.362, 21.503], [-4.563, 1.456, 21.562], [-1.524, 1.459, 21.531], [-4.562, 4.362, 21.552]]}, "structure_relaxed_in_r2scan": {"lattice_angstrom": [[0.0, 5.808, 0.0], [-6.077, 0.0, 0.0], [-1.523, 1.432, 38.296]], "species": ["Pd", "Pd", "Pd", "Pd", "La", "La", "O", "O", "O", "O", "Ga", "Ga", "Ga", "O", "O", "O", "O", "Ga", "Ga", "Ga", "Ga", "O", "O", "O", "O", "O", "O", "O", "O", "Ga", "Ga", "Ga", "Ga", "O", "O", "O", "O", "Ga", "Ga", "Ga", "Ga", "O", "O", "O", "O", "O", "O", "O", "O", "Ga", "Ga", "Ga", "Ga", "O", "O", "O", "O", "Ga", "Ga", "Ga", "Ga", "O", "O", "O", "O", "O", "O", "O", "O", "Ga", "Ga", "Ga", "Ga", "O", "O", "O", "O", "Ga", "Ga", "Ga", "O", "O", "O", "O", "La", "La", "Pd", "Ga", "Pd", "Pd", "Pd", "Pd", "La", "La", "Pd", "Pd", "Pd", "Pd", "Pd", "Pd", "La", "La", "Pd", "Pd"], "cartesian_positions_angstrom": [[-4.644, 1.515, -14.74], [-1.427, 1.514, -14.739], [-1.427, 4.342, -14.737], [-4.644, 4.342, -14.737], [-3.037, 0.028, -12.879], [-6.075, 2.934, -12.111], [-4.36, 1.502, -11.178], [-1.714, 1.502, -11.178], [-4.36, 4.364, -11.162], [-1.714, 4.364, -11.162], [-3.037, 2.931, -10.708], [-4.546, 0.034, -10.002], [-1.528, 0.034, -10.002], [0.001, 0.041, -9.028], [-3.037, 0.061, -8.964], [0.001, 2.894, -8.952], [-3.038, 2.911, -8.862], [-4.619, 2.929, -7.873], [-1.456, 2.929, -7.873], [0.0, 5.752, -7.029], [-3.038, 5.741, -7.022], [-4.563, 4.544, -6.986], [-1.513, 4.544, -6.986], [-4.56, 1.338, -6.878], [-1.516, 1.338, -6.878], [-3.038, 0.159, -5.039], [0.0, 0.16, -5.036], [-3.038, 2.77, -4.931], [0.0, 2.77, -4.931], [-1.519, 1.561, -4.864], [-4.557, 1.561, -4.864], [-3.038, 4.38, -4.054], [0.0, 4.38, -4.054], [-1.519, 4.423, -3.02], [-4.557, 4.423, -3.02], [-1.519, 1.426, -2.931], [-4.557, 1.426, -2.931], [0.0, 1.469, -1.897], [-3.038, 1.469, -1.897], [-1.519, 4.288, -1.087], [-4.557, 4.288, -1.087], [0.0, 3.079, -1.02], [-3.038, 3.079, -1.02], [0.0, 5.69, -0.913], [-3.038, 5.69, -0.913], [-1.519, 4.504, 0.913], [-4.557, 4.504, 0.913], [-1.519, 1.308, 1.02], [-4.557, 1.308, 1.02], [0.0, 0.099, 1.087], [-3.038, 0.099, 1.087], [-1.519, 2.918, 1.897], [-4.557, 2.918, 1.897], [0.0, 2.961, 2.931], [-3.038, 2.961, 2.931], [0.0, 5.772, 3.02], [-3.038, 5.772, 3.02], [-4.557, 0.006, 4.054], [-1.519, 0.006, 4.054], [0.0, 2.826, 4.864], [-3.038, 2.826, 4.864], [-4.557, 1.616, 4.931], [-1.519, 1.616, 4.931], [-4.557, 4.225, 5.031], [-1.519, 4.227, 5.037], [-6.072, 3.049, 6.875], [-3.042, 3.049, 6.875], [-6.07, 5.647, 6.981], [-3.045, 5.647, 6.981], [-1.519, 4.451, 7.03], [-4.557, 4.44, 7.033], [-6.012, 1.455, 7.867], [-3.103, 1.455, 7.867], [-1.519, 1.476, 8.843], [-4.557, 1.49, 8.949], [-1.519, 4.327, 8.976], [-4.557, 4.344, 9.031], [-3.032, 4.351, 10.019], [-0.006, 4.351, 10.019], [-1.519, 1.454, 10.688], [-2.83, 5.839, 11.168], [-0.208, 5.839, 11.168], [-2.83, 2.874, 11.184], [-0.209, 2.874, 11.184], [-4.557, 1.45, 12.129], [-1.519, 4.357, 12.918], [-4.558, 4.357, 13.143], [-1.52, 1.454, 14.646], [-5.884, 5.713, 15.1], [-5.884, 3.004, 15.102], [-3.232, 3.004, 15.102], [-3.232, 5.713, 15.1], [-1.52, 4.36, 17.218], [-4.558, 1.455, 17.267], [-1.52, 1.456, 17.316], [-4.558, 4.36, 17.335], [0.001, 5.815, 19.367], [-3.041, 2.906, 19.366], [-3.041, 5.815, 19.367], [0.001, 2.906, 19.366], [-1.52, 4.36, 21.409], [-4.558, 1.456, 21.489], [-1.52, 1.456, 21.465], [-4.558, 4.36, 21.509]]}}], "notes_on_the_results": {"notes": ["at electron barriers under 0.31 eV the Fermi level is inside r²SCAN's own conduction band, whose electrons may hold the barrier up", "in its cell the two crystals have mixed, so the interface isn't abrupt: the barrier there is that of the mixed layer found, and not of the contact's own crystal and face, and the interface energy includes the heat of that reaction, as far as this thin cell and short search let it go", "the search could add or remove atoms at the chemical potentials given, as if from a reservoir, and the interface energy includes what that gained; had the two crystals been their only source, with pure elements left over, the same cells would give 0.47 J/m², or less if those elements reacted in turn", "the valence edge is the highest level on the k-mesh, without spin–orbit coupling, so the gap and the hole barrier may be a little over this method's converged values"]}, "run_times": ["structure search with the learned potential PET-MAD (104 atoms): 720 s on 16 vCPUs (AMD EPYC).", "r²SCAN relaxation (104 atoms): 190 s on 16 vCPUs (AMD EPYC).", "r²SCAN single point (104 atoms): 568 s on 16 vCPUs (Intel Xeon)."]}